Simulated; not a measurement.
{"formula": "K2NaScI6", "space_group": "R3", "property": "relaxed structure and formation energy", "method": {"name": "r²SCAN+rVV10", "program": "our DFT code"}, "notes": ["A learned potential took the relaxation's first steps, and DFT finished it. No distortion of lower symmetry was looked for, except any that an order of spins or orbitals brings, so the crystal may be unstable against one.", "The values with spin–orbit coupling rest on a further run, with no atom moved. All the others leave it out. In our tests on six compounds, our DFT code and VASP differed by 0.01 eV per atom on average in the coupling's effect on the formation energy.", "The hull is built from a list of measured and predicted phases of these elements, in the same method. Most of those were relaxed by a learned potential and then loosely by DFT, which in a few left the potential's cell as it was.", "In our tests the cohesive energies of 22 transition metals missed by 0.4 eV per atom on average, and a compound carries its elements' errors in proportion.", "A label such as K1 counts that element's sites, in the structure's order.", "The formation energy is relative to bcc K, bcc Na, hcp Sc (ferromagnetic in r²SCAN+rVV10, unlike the real metal; the moments lower that metal by about 40 meV per Sc atom) and solid I₂.", "The gap of a halide in r²SCAN+rVV10 is typically 25 to 35% too narrow, by our tests.", "With spin–orbit coupling a gap in r²SCAN+rVV10 is usually too narrow, so it needn't be nearer the real one than the gap without."], "values": {"formation_energy_eV_per_atom": -1.519, "energy_above_hull_meV_per_atom": 28, "cohesive_energy_eV_per_atom": 3.11, "band_gap_eV": 2.75, "gap_is_direct": false, "least_direct_gap_eV": 2.76, "density_g_per_cm3": 3.79, "volume_Å3_per_atom": 39.79, "magnetic_order": "none", "formation_energy_with_spin_orbit_eV_per_atom": -1.503, "band_gap_with_spin_orbit_eV": 2.5, "least_direct_gap_with_spin_orbit_eV": 2.5, "dimensions_of_bonding": 3, "is_polar": true, "nearest_neighbours_Å": {"Sc–I": 2.89, "Na–I": 3.11, "K–I": 3.46}, "neighbours": {"K1": "6 I (3 at 3.46 and 3 at 3.70 Å)", "K2": "6 I (3 at 3.47 and 3 at 3.68 Å)", "Na": "6 I (3 at 3.11 and 3 at 3.17 Å) [NaI₆ octahedron, angles 86 to 96°]", "Sc": "6 I at 2.89 Å [ScI₆ octahedron]", "I1": "1 Sc at 2.89 Å, 1 Na at 3.17 Å and 2 K at 3.47 and 3.70 Å", "I2": "1 Sc at 2.89 Å, 1 Na at 3.11 Å and 2 K at 3.46 and 3.68 Å"}, "lowest_mixture_of_other_formulas": [{"formula": "KI", "space_group": "Fm-3m", "share_of_atoms": 0.4, "formation_energy_eV_per_atom": -1.693, "structure_is_from": "the Materials Project"}, {"formula": "ScI3", "space_group": "R-3", "share_of_atoms": 0.4, "formation_energy_eV_per_atom": -1.437, "structure_is_by_analogy": true}, {"formula": "NaI", "space_group": "Fm-3m", "share_of_atoms": 0.2, "formation_energy_eV_per_atom": -1.472, "structure_is_from": "the Materials Project"}], "energy_above_that_mixture_meV_per_atom": 28}, "structure": {"cell": {"a": 8.297, "c": 20.022}, "sites": [["K", "3a", 0, 0, 0], ["K", "3a", 0, 0, 0.491], ["Na", "3a", 0, 0, 0.2193], ["Sc", "3a", 0, 0, 0.716], ["I", "9b", 0.017, 0.4215, 0.4639], ["I", "9b", 0.0866, 0.7304, 0.2989]], "relaxed_in": "r²SCAN+rVV10", "before_relaxation": {"source": "a calculated one from the Alexandria database", "space_group": "R3", "cell": {"a": 8.405, "c": 20.837}, "sites": [["K", "3a", 0, 0, 0], ["K", "3a", 0, 0, 0.4933], ["Na", "3a", 0, 0, 0.2149], ["Sc", "3a", 0, 0, 0.7109], ["I", "9b", 0.0195, 0.4225, 0.4567], ["I", "9b", 0.0883, 0.73, 0.2959]]}}, "notes_on_the_results": {"notes": ["Through its 6 I, Na shares corners with 6 Sc. Through its 6 I, Sc shares corners with 6 Na. That count leaves out K.", "Another structure of this formula, one from the Materials Project in space group Fm-3m, lies 46 meV per atom above the crystal.", "No moments survive from a start with parallel spins.", "The band gap is indirect, from Γ to the zone-boundary point k = (0, 0.5, 1). The least direct gap lies at Γ. Here k is in the reciprocal axes of the conventional cell."], "on_the_method": {"known_error": "On compounds with a large volume per atom in our tests, it missed measured formation enthalpies by 0.06 eV per atom and volumes by 1.7% on average. Its competing phases and elements may have used any of our builds. Put on one zero, their energies agreed within 0.13 meV per atom in nine of ten, but about one magnetic run in fifty ended in another state."}}, "run_times": {"relaxation_and_ground_state": ["The learned potential PET-MAD, first guess at the structure, which DFT may not use (10 atoms): 10 s on 4 vCPUs (AMD EPYC).", "Our DFT code, r²SCAN+rVV10 single point, 2 runs (10 atoms): 11 s (16 k-points) and 23 s (3×3×3 k-mesh, spin-polarised) on 4 vCPUs (Intel Xeon).", "Our DFT code, r²SCAN+rVV10 relaxation, 2 runs (10 atoms): 10 s (3×3×3 k-mesh, 6 steps) and 12 s (98 k-points, 2 steps) on 16 vCPUs (Intel Xeon).", "Our DFT code, r²SCAN+rVV10 single point with band energies (10 atoms, 3×3×3 k-mesh, bands at 43 k-points): 26 s on 16 vCPUs (Intel Xeon).", "Our DFT code, r²SCAN+rVV10 single point with band energies (10 atoms, 3×3×3 k-mesh, bands at 25 k-points): 22 s on 4 vCPUs (Intel Xeon).", "Our DFT code, r²SCAN+rVV10+SOC single point with band energies, 2 runs (10 atoms, 16 k-points): 7 s (with a search for the band edges over many further k-points) and 12 s (bands at 7 k-points) on 16 vCPUs.", "Together these used 22 vCPU-minutes."]}}